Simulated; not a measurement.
{"formula": "C11H12F2N4O3", "space_group": "P2_1", "property": "orbital make-up of the electronic states", "method": {"name": "r²SCAN+rVV10, with Löwdin's projections of the states", "program": "our DFT code", "known_error": "In our tests on 61 crystals, our DFT code and VASP agreed within 0.05 eV on a centre and 1 point on a share nine times in ten, but another choice of orbitals often changes a share by 10 to 60% of itself, and typically moves a centre by 0.1 eV, or by 0.3 for an early metal's d and 0.7 for a metal's p."}, "notes": ["Our DFT code projects the states on free atoms' orbitals, made orthogonal by Löwdin's method, and our own script averages over energy, so counts and shares are approximate.", "A shell's centre is the mean energy of the middle 80% of its filled states, over all its element's atoms, and its marks are the means around their 10% and 90% points. Its count includes its share of the bonds, so a formally empty shell has one too.", "Energies are from the valence-band top, and states are counted down to −12 eV. A shell may have gaps between its marks, so its centre is a mean and needn't be a level. Weight in a distant band can pull a mark far out, and the centre too.", "The shares of the highest filled and the lowest empty state are means over any states that are degenerate with them. Those within 0.3 eV can differ, since a flatter band nearby can outweigh that state.", "The rest of the states lies in shells that aren't named, such as most elements' outer s, or in no orbital, as between the atoms.", "The remaining notes are on the crystal's structure and ground state.", "In a crystal of molecules, the gap in r²SCAN+rVV10 was typically 35 to 45% narrower than by G₀W₀ in our tests."], "caution": "Some of these results are doubtful; see the notes after them.", "structure": {"cell": {"a": 5.542, "b": 9.627, "c": 10.852, "beta": 98.56}, "sites": [["C", "2a", 0.0156, 0, 0.2112], ["C", "2a", 0.0569, 0.497, 0.1826], ["C", "2a", 0.0391, 0.9523, 0.4318], ["C", "2a", 0.1119, 0.4212, 0.6927], ["C", "2a", 0.1006, 0.9244, 0.0052], ["C", "2a", 0.1401, 0.0958, 0.4086], ["C", "2a", 0.2642, 0.8402, 0.8281], ["C", "2a", 0.2709, 0.839, 0.9582], ["C", "2a", 0.3292, 0.8224, 0.169], ["C", "2a", 0.3691, 0.1286, 0.4973], ["C", "2a", 0.4109, 0.7764, 0.0637], ["H", "2a", -0.0005, 0.4349, 0.3872], ["H", "2a", -0.0015, 0.1744, 0.4155], ["H", "2a", 0.1151, 0.5617, 0.8513], ["H", "2a", 0.1869, 0.5594, 0.2438], ["H", "2a", 0.1903, 0.8774, 0.4482], ["H", "2a", 0.2981, 0.4601, 0.6953], ["H", "2a", 0.3275, 0.1149, 0.5925], ["H", "2a", 0.3282, 0.3313, 0.4815], ["H", "2a", 0.4276, 0.7769, 0.6783], ["H", "2a", 0.3863, 0.7969, 0.2656], ["H", "2a", 0.4459, 0.2117, 0.1802], ["H", "2a", 0.5125, 0.0552, 0.4832], ["O", "2a", 0.1041, 0.4489, 0.4718], ["O", "2a", 0.1914, 0.0885, 0.2829], ["O", "2a", 0.463, 0.264, 0.4818], ["N", "2a", 0.067, 0.5043, 0.0621], ["N", "2a", 0.0968, 0.9212, 0.7597], ["N", "2a", 0.1364, 0.9138, 0.1322], ["N", "2a", 0.4126, 0.7618, 0.7699], ["F", "2a", 0.1277, 0.2796, 0.7166], ["F", "2a", 0.411, 0.1842, 0.9418]], "relaxed_in": "r²SCAN+rVV10", "starting_structure": "a measured one from the Crystallography Open Database"}, "values": {"filled_shells": {"C 2p": {"electrons_per_atom": 2.4, "centre_eV": -6.1, "lower_mark_eV": -9.9, "upper_mark_eV": -1.6}, "H 1s": {"electrons_per_atom": 0.6, "centre_eV": -6.51, "lower_mark_eV": -10.3, "upper_mark_eV": -2.7}, "O 2p": {"electrons_per_atom": 4.6, "centre_eV": -4.54, "lower_mark_eV": -9.1, "upper_mark_eV": -1.6}, "N 2p": {"electrons_per_atom": 3.5, "centre_eV": -4.87, "lower_mark_eV": -9.7, "upper_mark_eV": -1.2}, "F 2p": {"electrons_per_atom": 5.3, "centre_eV": -6.17, "lower_mark_eV": -9.5, "upper_mark_eV": -3.4}}, "shares_within_0.3_eV_of_the_valence_band_top_percent": {"C 2p": 63, "N 2p": 30, "F 2p": 5, "O 2p": 1, "the rest": 1}, "shares_within_0.3_eV_of_the_conduction_band_bottom_percent": {"C 2p": 69, "N 2p": 23, "H 1s": 1, "F 2p": 1, "the rest": 6}, "shares_of_the_highest_filled_state_percent": {"C 2p": 62, "N 2p": 31, "F 2p": 5, "O 2p": 1, "the rest": 1}, "shares_of_the_lowest_empty_state_percent": {"C 2p": 68, "N 2p": 25, "H 1s": 1, "F 2p": 1, "the rest": 6}}, "ground_state": {"method": "r²SCAN+rVV10", "program": "our DFT code", "energy_above_hull_meV_per_atom": 290, "magnetic_order": "none"}, "notes_on_the_results": {"notes": ["What a shell has below the lowest energy that is counted, as in the 2s bands of N, O and F, is left out, so its count can be short. That limit may run through a band here, so the marks and centres of H 1s may depend on it.", "The remaining notes are on the crystal's structure and ground state.", "Its volume ends 6% smaller than in the measured structure from which it began. The calculation leaves out thermal and zero-point expansion."]}, "run_times": {"this_property": ["Our DFT code, r²SCAN+rVV10 single point with density of states (64 atoms, 45 k-points, 360-point k-mesh for the density of states): 6.2 min on 16 vCPUs (Intel Xeon)."]}}